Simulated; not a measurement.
{"formula": "Ba2Ag3AuZn4", "space_group": "P-4m2", "property": "plasma frequency and Fermi velocity", "method": {"name": "r²SCAN", "program": "Our DFT code and BoltzTraP2 26.3.1", "known_error": "In our tests on 28 metals, its plasma frequencies missed the measured ones by 13% in the median and were mostly too high, most of all in the magnets Fe and FeSn, at 1.7 and 2.6 times the measured."}, "notes": ["BoltzTraP2 interpolated the bands from 550 irreducible k-points. The sums over the Fermi surface are at 300 K, without spin–orbit coupling. The plasma frequency is Drude's, unscreened. All electrons are taken to have one mean free path λ, which isn't calculated. Correlations that make electrons heavier are left out."], "structure": {"cell": {"a": 4.789, "c": 10.069}, "sites": [["Ba", "2g", 0, 0.5, 0.2464], ["Ag", "1a", 0, 0, 0], ["Ag", "2g", 0, 0.5, 0.6185], ["Au", "1b", 0.5, 0.5, 0], ["Zn", "1c", 0.5, 0.5, 0.5], ["Zn", "1d", 0, 0, 0.5], ["Zn", "2g", 0, 0.5, 0.8846]], "relaxed_in": "r²SCAN", "starting_structure": "a calculated one from the Alexandria database"}, "values": {"plasma_frequency_eV": 4.36, "rms_fermi_velocity_1e5_m_per_s": 6.45, "resistivity_times_mean_free_path_1e-16_ohm_m2": 17.7, "lowest_plasma_frequency_eV": 3.64, "highest_plasma_frequency_eV": 4.68, "resistivity_times_mean_free_path_along_best_axis_1e-16_ohm_m2": 15.3, "resistivity_times_mean_free_path_along_worst_axis_1e-16_ohm_m2": 25.8}, "ground_state": {"method": "r²SCAN", "program": "our DFT code", "energy_above_hull_meV_per_atom": 55, "magnetic_order": "none"}, "repeats": [{"of": "a sum over the Fermi surface", "report": ["Fermi surface at 300 K, on the structure that our DFT code relaxed, by BoltzTraP2 on VASP's bands in r²SCAN without spin–orbit coupling.", "The plasma frequency is 4.69 eV in the ab plane and 3.64 along c, with a root mean square of 4.37. The root-mean-square velocity is 6.46 × 10⁵ m/s. On its own k-mesh and at 300 K, this sum has 0.40 states per eV and atom at the Fermi level.", "With one mean free path for all electrons, the resistivity times that path is 15.3 × 10⁻¹⁶ Ω m² in the ab plane and 25.8 along c, with a harmonic mean of 17.7.", "Each run chooses its own uniform k-mesh, which here has 6,498 points, so part of any difference from another run may be the mesh's."], "run_times": {"this_calculation": ["BoltzTraP2, band interpolation and Boltzmann transport, 4 runs (10 atoms, 8 bands): from 7 s (40 irreducible k-points) to 9 s (550 irreducible k-points) on 4 vCPUs (AMD EPYC), summing to 31 s."]}}], "notes_on_the_results": {"notes": ["The plasma frequency is 4.68 eV in the ab plane and 3.64 along c, with a root mean square of 4.36. On their own k-mesh, these sums have 0.40 states per eV and atom at the Fermi level.", "The resistivity times λ is 15.3 × 10⁻¹⁶ Ω m² in the ab plane and 25.8 along c, with a harmonic mean of 17.7."]}, "run_times": {"this_property": ["Our DFT code, r²SCAN single point with band energies (10 atoms, 192 k-points, bands at 40 k-points): 32 s on 4 vCPUs (AMD EPYC).", "Our DFT code, r²SCAN single point with band energies, 6 runs (10 atoms, 192 k-points): from 17 s (bands at 228 k-points) to 43 s (bands at 320 k-points) on 16 vCPUs (AMD EPYC), summing to 3.0 min.", "BoltzTraP2, band interpolation and Boltzmann transport, 4 runs (10 atoms, 8 bands): from 7 s (105 irreducible k-points) to 8 s (228 irreducible k-points) on 4 vCPUs (AMD EPYC), summing to 30 s.", "Together these used 52 vCPU-minutes."]}}